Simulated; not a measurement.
{"material": "anatase TiO₂, as a (112) film at −2% biaxial strain", "wanted": "its permittivity, soft modes and gap, as a capacitor's dielectric", "series": ["anatase TiO₂, as a (hkl) film at −2% biaxial strain: the film's plane changes", "anatase TiO₂, as a (112) film under biaxial strain: the strain changes"], "method": "Plane-wave PAW DFT in VASP 6.6.1 (a patched build, r10), at 0 K and without spin, in a neutral periodic cell, Ti₈O₁₆. It has a cutoff of 600 eV, mostly the GW potentials, a correction for Pulay stress, and 8 k-points, moved a quarter of a step off Γ. The learned potential PET-MAD searched for distortions from 33 shaken starts, and PBEsol relaxed its lowest minimum. Each functional relaxed the atoms and the lattice itself, and went on downhill wherever a vibration at Γ was unstable, alone or with a strain, whose stiffness was taken from the learned potential. So only distortions with this cell's period were tried. The film is a bulk cell with no surfaces, which can stretch and shear out of its plane. Its strain is counted from the stress-free cell's lattice in the same functional, made tetragonal at its own volume, and is positive in tension. Force constants are by central differences: along all 69 directions in PBEsol, and along the soft and polar ones (14 in r²SCAN+rVV10 and 14 in the LDA) in the others, with PBEsol's between the rest. Optical permittivities and Born charges are by perturbation theory, which VASP doesn't have for meta-GGAs. So each permittivity that is labelled r²SCAN+rVV10 has that functional's structure and forces, but PBEsol's optical part and Born charges on that structure. For fields of 1 MV/cm, the atoms are relaxed at fixed strain under the field's forces on their zero-field Born charges, with the symmetry that the field leaves. Gaps are on a finer mesh through Γ. A hybrid's is for the r²SCAN+rVV10 structure, as PBEsol's gap there plus the hybrid's change from it on a coarse mesh. The dielectric-dependent hybrid is PBE0 with its share of exact exchange set to 1 over PBEsol's mean optical permittivity there. G₀W₀'s gap is likewise PBEsol's plus its change, from PBEsol's orbitals in the primitive cell, with full-frequency screening and the basis extrapolated from cutoffs of 250 and 400 eV.", "definitions": "Permittivities are relative and at fixed strain, for one domain with classical ions at 0 K, and have no part from moving walls, hopping defects or carriers. a, b and c are the conventional axes of the ideal anatase structure, as this cell deforms them. Where it shears them, values along a, b and c are along the three perpendicular directions that lie nearest to them. A mean is a third of the trace. A numerical range is for every force constant being 0.1 eV/Å² stiffer or softer, and a permittivity is given as over a value where a direction that carries a dipole is too flat to resolve. The permittivity between two fields is the change in electric displacement over the change in field, each applied to the relaxed cell. An axis's soft mode is the lowest transverse vibration that gives at least a tenth of the ions' permittivity along it, or else the one that gives most. Where several give about a tenth, a slight change in the forces can change which that is. Even with no strain, a film's plane can split equal vibrations, and so their share. A negative frequency is an imaginary one. A polar distortion is one that allows a polarisation which the ions on their ideal sites wouldn't, and may be only a dopant's off-centring. Shifts are from the nearest ideal sites, less the anions' mean shift. Their polarisation has no part from the electrons, and includes that of the atoms that move around a dopant or vacancy, which isn't ferroelectricity. Space groups hold within 0.012 Å, and coordinations are Hoppe's effective ones. A cell's framework is the bonds of the cations on Ti's sites, up to 1.3 times each one's mean length. The cell counts as its phase while it keeps most of the ideal framework's bonds, gains few others, and keeps roughly its shape, so it may be tilted, distorted, or rebuilt around a dopant.", "known_errors": ["Against measurements, where the first method is judged by marks that were set beforehand. In these checks alone, a cell with any polar distortion counts as having a 1/ε of 0, since none of the measured crystals is ferroelectric.", "1/ε of rutile, anatase, SnO₂ and GeO₂ at room temperature, in r²SCAN+rVV10, PBEsol and the LDA: 7 values are off by a mean 27%, 31% and 21%, or with signs −23%, −31% and −19% (mark 20%). That misses.", "1/ε of rutile, titanates and BaZrO₃ under 50 K, in r²SCAN+rVV10, PBEsol and the LDA: 6 values are off by a mean 32%, 49% and 31%, or with signs −27%, −49% and −2.7% (mark 20%). That misses.", "1/ε between undoped oxides or their axes, in r²SCAN+rVV10, PBEsol and the LDA: 20 changes are off by 23%, 24% and 26% of their mean size (mark 50%); the sign is right in 20, 20 and 20 of 20 (mark 80%). That passes. Scored again afterwards, with each polar cell's own permittivity: 20 changes are off by 24%, 26% and 26% of their mean size; the sign is right in 20, 19 and 20 of 20.", "Anatase's soft mode under strain, with no measurement on strained rutile, in r²SCAN+rVV10, PBEsol and the LDA: 3 changes are off by 113%, 121% and 62% of their mean size (mark 50%); the sign is right in 3, 3 and 3 of 3 (mark 100%). That misses.", "SrTiO₃'s permittivity between ±1 MV/cm at room temperature, from a fit that is probably extrapolated, and which of two directions in rutile a field lowers more, in r²SCAN+rVV10, PBEsol and the LDA: 1 value is off by 39%, 54% and 17%, or with signs 39%, 54% and 17% (mark 30%); the sign is right in 1, 1 and 1 of 1 (mark 100%). That misses.", "Undoped oxides' soft modes at room temperature, in r²SCAN+rVV10, PBEsol and the LDA: 11 values are off by a mean 17%, 27% and 15%, or with signs −14%, −27% and −9% (mark 15%). That misses.", "Lattice constants from rutile to RuO₂, IrO₂ and SnO₂, in r²SCAN+rVV10, PBEsol and the LDA: 6 changes are off by 10%, 17% and 16% of their mean size (mark 20%); the sign is right in 6, 6 and 6 of 6 (mark 100%). That passes.", "Undoped oxides' lattice constants at room temperature, in r²SCAN+rVV10, PBEsol and the LDA: 12 values are off by a mean 0.2%, 0.3% and 1.2%, or with signs −0.2%, −0.3% and −1.2% (mark 0.5%). That passes.", "Undoped oxides' optical permittivity, which for the first method is PBEsol's on its structure, in r²SCAN+rVV10, PBEsol and the LDA: 7 values are off by a mean 15%, 16% and 15%, or with signs 15%, 16% and 15% (mark 10%). That misses.", "Undoped oxides' gaps, mostly optical ones, in HSE06, the dielectric-dependent hybrid, r²SCAN+rVV10, PBEsol and the LDA: 18 values are off by a mean 8%, 6%, 29%, 42% and 40%, or with signs −2.6%, 3.0%, −29%, −42% and −40% (mark 10%); 11 changes are off by 38%, 20%, 38%, 48% and 43% of their mean size (mark 50%); the sign is right in 10, 11, 10, 9 and 10 of 11 (mark 80%). That passes.", "A ferroelectric cell's permittivity is that of one frozen domain. So a dopant or strain that makes it more polar can lower it here, and yet raise it at room temperature, by bringing the Curie point nearer. No such permittivity has a check against measurements.", "A finer k-mesh moved a soft mode's force constant by up to 0.1 eV/Å² in rutile, anatase and SrTiO₃, which is about 3% of a permittivity of 100, and 30% of one of 1,000. Equivalent axes can differ by as much. Four cases were repeated whole on finer meshes, which moved their gaps by under 1%.", "In the first 63 repeats in Quantum ESPRESSO, with other potentials, PBEsol's 1/ε differed by a median 3%. Soft crystals differed more: KTaO₃'s permittivity was about 330 here and 2,500 there, and BaO's 109 and 75.", "The learned potential slightly favours polar forms. Of the first 135 cells that were searched again from another seed, two ended lower, by 1 and 4 meV per formula unit. "], "static_permittivity_normal_to_the_film": {"r²SCAN+rVV10": 54.8, "PBEsol": 59.7, "LDA": 51.9}, "static_permittivity_along_a_b_c": {"r²SCAN+rVV10": [53.0, 53.0, 27.0], "PBEsol": [57.8, 57.8, 28.6], "LDA": [50.1, 50.1, 26.7]}, "mean_static_permittivity": {"r²SCAN+rVV10": 44.3, "PBEsol": 48.1, "LDA": 42.3}, "principal_static_permittivities": {"r²SCAN+rVV10": [25.8, 49.3, 57.9], "PBEsol": [27.4, 53.5, 63.3], "LDA": [25.6, 46.6, 54.7]}, "optical_permittivity_along_a_b_c": {"PBEsol on the r²SCAN+rVV10 structure": [6.89, 6.89, 6.27], "PBEsol": [6.87, 6.87, 6.26], "LDA": [6.92, 6.92, 6.27]}, "normal to the film": {"static_permittivity's_numerical_range": {"r²SCAN+rVV10": [54.1, 55.5], "PBEsol": [58.9, 60.6], "LDA": [51.3, 52.5]}, "permittivity_between_fields_of_±1_MV_per_cm": {"r²SCAN+rVV10": 54.6, "PBEsol": 59.5, "LDA": 51.8}, "polarisation_gained_in_each_field_uC_per_cm2": {"r²SCAN+rVV10": [4.75, 4.75], "PBEsol": [5.18, 5.18], "LDA": [4.5, 4.5]}, "energy_stored_in_each_field_J_per_cm3": {"r²SCAN+rVV10": [2.37, 2.37], "PBEsol": [2.58, 2.58], "LDA": [2.25, 2.25]}}, "soft_mode_along_a_b_c_per_cm": {"r²SCAN+rVV10": [240, 240, 351], "PBEsol": [225, 225, 338], "LDA": [238, 238, 358]}, "its_share_of_the_ions'_permittivity": {"r²SCAN+rVV10": [0.44, 0.44, 0.96], "PBEsol": [0.45, 0.45, 0.96], "LDA": [0.42, 0.42, 0.97]}, "the_cell's_lowest_and_highest_optical_vibration_per_cm": {"PBEsol": [70, 823]}, "gap_eV": {"r²SCAN+rVV10": 2.51, "PBEsol": 2.11, "LDA": 2.08, "HSE06": 3.66, "dielectric-dependent hybrid": 3.47, "G₀W₀": 3.85}, "dielectric-dependent_hybrid's_share_of_exact_exchange": 0.15, "space_group": {"r²SCAN+rVV10": "C2/c", "PBEsol": "C2/c", "LDA": "C2/c"}, "a_b_c_A": {"r²SCAN+rVV10": [3.764, 3.764, 9.431], "PBEsol": [3.759, 3.759, 9.454], "LDA": [3.733, 3.733, 9.367]}, "angles_deg": {"r²SCAN+rVV10": [88.5, 88.5, 88.1], "PBEsol": [88.5, 88.5, 88.0], "LDA": [88.5, 88.5, 88.0]}, "volume_per_formula_unit_A3": {"r²SCAN+rVV10": 33.36, "PBEsol": 33.36, "LDA": 32.59}, "mean_polar_shift_of_Ti_along_a_b_c_A": {"r²SCAN+rVV10": [0.0, 0.0, 0.0], "PBEsol": [0.0, 0.0, 0.0], "LDA": [0.0, 0.0, 0.0]}, "as_a_film": {"normal_along_a_b_c": [0.62, 0.62, 0.49], "mean_stress_in_the_plane_GPa": {"r²SCAN+rVV10": -4.9, "PBEsol": -4.6, "LDA": -4.6}, "energy_over_the_stress-free_cell_meV_per_formula_unit": {"r²SCAN+rVV10": 20.2, "PBEsol": 19.3, "LDA": 18.8}}, "what_explains_them_in_r²SCAN+rVV10": {"by_element": {"Ti": {"mean_bond_A": 1.937, "shortest_bond_A": 1.915, "coordination": 6.0, "largest_shift_A": 0.05, "mean_PBEsol_born_charge_along_a_b_c_e": [6.57, 6.57, 5.71]}, "O": {"largest_shift_A": 0.04, "mean_PBEsol_born_charge_along_a_b_c_e": [-3.29, -3.29, -2.86]}}, "framework's_bonds": {"ideal": 48, "lost": 0, "new": 0}, "valence_edge": {"over_the_mean_potential_at_the_oxygen_cores_eV": 122.34, "elements'_shares": {"O": 0.97}}, "conduction_edge": {"over_the_mean_potential_at_the_oxygen_cores_eV": 124.85, "elements'_shares": {"Ti": 0.98}}}, "changes": {"from": "anatase TiO₂, as a (112) film at 0% biaxial strain", "1000 over the static permittivity normal to the film": {"r²SCAN+rVV10": -1.6, "PBEsol": -1.5, "LDA": -2.0, "methods_agree_on_the_sign": "yes"}, "1000 over the mean static permittivity": {"r²SCAN+rVV10": 1.7, "PBEsol": 1.6, "LDA": 1.2, "methods_agree_on_the_sign": "yes"}, "the permittivity between fields of ±1 MV/cm normal to the film": {"r²SCAN+rVV10": 4.4, "PBEsol": 4.8, "LDA": 5.0, "methods_agree_on_the_sign": "yes"}, "the gap, in eV": {"r²SCAN+rVV10": -0.04, "PBEsol": -0.03, "LDA": -0.03, "HSE06": -0.03, "dielectric-dependent hybrid": -0.03, "methods_agree_on_the_sign": "yes"}}, "r²SCAN+rVV10_structure": {"cell_A": [[3.827, 3.827, 0.092], [3.699, -3.699, 0.0], [-0.127, -0.127, -9.429]], "fractional_positions": {"Ti": "0.0000 0.4910 0.5000; 0.5000 0.9910 0.5000; 0.2500 0.2590 0.2500; 0.0000 0.9910 0.0000; 0.2500 0.7590 0.7500; 0.7500 0.2590 0.7500; 0.7500 0.7590 0.2500; 0.5000 0.4910 0.0000", "O": "0.0021 0.5068 0.2910; 0.9979 0.5068 0.7090; 0.0021 0.0068 0.7910; 0.5021 0.0068 0.2910; 0.2521 0.2432 0.0410; 0.2479 0.2432 0.4590; 0.4979 0.0068 0.7090; 0.9979 0.0068 0.2090; 0.2521 0.7432 0.5410; 0.2479 0.7432 0.9590; 0.5021 0.5068 0.7910; 0.7521 0.2432 0.5410; 0.7521 0.7432 0.0410; 0.7479 0.7432 0.4590; 0.7479 0.2432 0.9590; 0.4979 0.5068 0.2090"}}, "run_times": ["a search with the learned potential PET-MAD, 2 runs (24 atoms): 52 to 60 s each on 16 vCPUs (AMD EPYC).", "PBEsol relaxation in VASP, 4 runs (24 atoms): 147 to 223 s each on 16 vCPUs (AMD EPYC, Intel Xeon).", "PBEsol forces on displaced atoms in VASP, 2 runs (24 atoms): 558 to 680 s each on 16 vCPUs (AMD EPYC).", "r²SCAN+rVV10 relaxation in VASP, 2 runs (24 atoms): 595 to 640 s each on 16 vCPUs (AMD EPYC, Intel Xeon).", "PBEsol permittivity and Born charges by perturbation theory in VASP, 3 runs (24 atoms): 505 to 895 s each on 16 vCPUs (AMD EPYC).", "r²SCAN+rVV10 forces on displaced atoms in VASP, 2 runs (24 atoms): 898 to 1,013 s each on 16 vCPUs (AMD EPYC).", "r²SCAN+rVV10 relaxation under constant forces in VASP (24 atoms): 693 s on 16 vCPUs (AMD EPYC).", "r²SCAN+rVV10 levels on a fine mesh in VASP (24 atoms): 573 s on 16 vCPUs (AMD EPYC).", "PBEsol relaxation under constant forces in VASP (24 atoms): 255 s on 16 vCPUs (Intel Xeon).", "PBEsol levels on a fine mesh in VASP, 3 runs (24 atoms): 246 to 298 s each on 16 vCPUs (AMD EPYC).", "LDA relaxation in VASP, 2 runs (24 atoms): 162 to 190 s each on 16 vCPUs (AMD EPYC, Intel Xeon).", "LDA forces on displaced atoms in VASP, 2 runs (24 atoms): 302 to 465 s each on 16 vCPUs (AMD EPYC, Intel Xeon).", "LDA permittivity and Born charges by perturbation theory in VASP (24 atoms): 513 s on 16 vCPUs (Intel Xeon).", "LDA relaxation under constant forces in VASP (24 atoms): 120 s on 16 vCPUs (AMD EPYC).", "LDA levels on a fine mesh in VASP (24 atoms): 204 s on 16 vCPUs (AMD EPYC).", "HSE06 single point in VASP, 2 runs (24 atoms): 485 to 677 s each on 32 vCPUs (AMD EPYC).", "dielectric-dependent hybrid single point in VASP (24 atoms): 860 s on 32 vCPUs (AMD EPYC).", "PBEsol levels corrected by G₀W₀ in VASP (6 atoms): 1,403 s on 32 vCPUs (Intel Xeon)."]}